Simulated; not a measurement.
{"formula": "BaIn2GaSn", "space_group": "Imm2", "property": "relaxed structure and formation energy", "method": {"name": "r²SCAN", "program": "dft", "known_error": "On alloys and other crystals with few anions or none in our tests, it missed measured formation enthalpies by 0.05 eV per atom and volumes by 1.5% on average. Its competing phases and elements may have used any of our builds. Put on one zero, their energies agreed within 0.13 meV per atom in nine of ten, but about one magnetic run in fifty ended in another state."}, "notes": ["The values with spin–orbit coupling rest on a further run, with no atom moved. All the others leave it out.", "The hull is built from a list of measured and predicted phases of these elements, in the same method. Most of those were relaxed by a learned potential and then loosely by DFT, which in a few left the potential's cell as it was.", "The states at the Fermi level are averaged over about 0.1 eV.", "A label such as In1 counts that element's sites, in the structure's order.", "Our list of phases has no other structure of this formula, so none was compared.", "r²SCAN puts grey tin, the reference for Sn, about 0.1 eV per atom too far below white tin, the metal (against the real difference in Mehl et al., arXiv:2010.07168). So a metal's formation energy can be about 0.1 eV too high for each Sn atom, as our fit to measured intermetallics also finds, with a wide scatter. That changes its energy above the hull only where elemental Sn is a competing phase."], "structure": {"cell": {"a": 5.239, "b": 4.924, "c": 11.331}, "sites": [["Ba", "2a", 0, 0, 0], ["In", "2a", 0, 0, 0.3608], ["In", "2b", 0, 0.5, 0.7514], ["Ga", "2b", 0, 0.5, 0.2357], ["Sn", "2a", 0, 0, 0.6137]], "relaxed_in": "r²SCAN", "before_relaxation": {"source": "a calculated one from the Alexandria database", "space_group": "Imm2", "cell": {"a": 4.907, "b": 5.361, "c": 11.468}, "sites": [["Ba", "2a", 0, 0, 0], ["In", "2a", 0, 0, 0.3794], ["In", "2b", 0, 0.5, 0.7463], ["Ga", "2b", 0, 0.5, 0.2679], ["Sn", "2a", 0, 0, 0.6324]]}}, "values": {"formation_energy_eV_per_atom": -0.453, "energy_above_hull_meV_per_atom": 35, "cohesive_energy_eV_per_atom": 3.04, "band_gap_eV": 0.0, "states_at_fermi_level_per_eV_per_atom": 0.26, "unenhanced_sommerfeld_coefficient_mJ_per_K2_per_mol_of_atoms": 0.62, "density_g_per_cm3": 6.31, "volume_Å3_per_atom": 29.23, "magnetic_order": "none", "formation_energy_with_spin_orbit_eV_per_atom": -0.457, "band_gap_with_spin_orbit_eV": 0.0, "states_at_fermi_level_with_spin_orbit_per_eV_per_atom": 0.26, "dimensions_of_bonding": 3, "is_polar": true, "nearest_neighbours_Å": {"In–Ga": 2.84, "In–Sn": 2.87, "In–In": 2.9, "Ba–Ga": 3.63}, "neighbours": {"Ba": "4 Ga (2 at 3.63 and 2 at 3.98 Å), 8 In (2 at 3.74, 2 at 3.87 and 4 at 3.93 Å) and 4 Sn at 3.82 Å [1 more Sn at 4.38 Å]", "In1": "2 Ga at 2.84 Å, 1 Sn at 2.87 Å, 2 In at 2.90 Å and 4 Ba at 3.93 Å", "In2": "2 In at 2.90 Å, 2 Sn at 2.91 Å, 4 Ga at 3.60 Å and 4 Ba (2 at 3.74 and 2 at 3.87 Å)", "Ga": "2 In at 2.84 Å, 2 Sn at 2.96 Å and 4 Ba (2 at 3.63 and 2 at 3.98 Å) [4 more In at 3.60 Å]", "Sn": "3 In (1 at 2.87 and 2 at 2.91 Å), 2 Ga at 2.96 Å and 4 Ba at 3.82 Å [1 more Ba at 4.38 Å]"}, "lowest_mixture_of_other_formulas": [{"formula": "BaIn4", "space_group": "I4/mmm", "share_of_atoms": 0.5, "formation_energy_eV_per_atom": -0.513, "structure_is_from": "the Materials Project"}, {"formula": "BaGa4", "space_group": "I4/mmm", "share_of_atoms": 0.25, "formation_energy_eV_per_atom": -0.509, "structure_is_from": "the Materials Project"}, {"formula": "BaSn2", "space_group": "P-3m1", "share_of_atoms": 0.15, "formation_energy_eV_per_atom": -0.696, "structure_is_from": "the Materials Project"}, {"formula": "Sn", "share_of_atoms": 0.1}], "energy_above_that_mixture_meV_per_atom": 35}, "notes_on_the_results": {"notes": ["DFT reaches this structure both by itself and after a learned potential has taken the relaxation's first steps. No distortion of lower symmetry was looked for, except any that an order of spins or orbitals brings, so the crystal may be unstable against one.", "The formation energy is relative to bcc Ba, tetragonal In, α-Ga and grey Sn.", "No moments survive from a start with parallel spins."]}, "run_times": {"relaxation_and_ground_state": ["The learned potential PET-MAD, first guess at the structure, which DFT may not use (5 atoms): 13 s on 4 vCPUs (AMD EPYC).", "r²SCAN single point, 5 runs (5 atoms): from 9 s (64 k-points, spin-polarised) to 19 s (600 k-points) on 4 vCPUs (AMD EPYC), summing to 65 s.", "r²SCAN relaxation, 4 runs (5 atoms): from 11 s (96 k-points, 5 steps) to 45 s (256 k-points, 12 steps) on 4 vCPUs (AMD EPYC), summing to 91 s.", "r²SCAN single point with band energies (5 atoms, 320 k-points, bands at 258 k-points): 42 s on 4 vCPUs (AMD EPYC).", "r²SCAN single point with density of states (5 atoms, 128 k-points, 1,024-point k-mesh for the density of states): 25 s on 4 vCPUs (AMD EPYC).", "r²SCAN+SOC single point with density of states (5 atoms, 128 k-points, 1,024-point k-mesh for the density of states): 25 s on 16 vCPUs (AMD EPYC).", "Together these used 22 vCPU-minutes."]}}